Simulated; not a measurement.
{"step": "Al(CH3CH(CH2)CH3)(dmap)* → Al(CH3CH(CH2)CH3)* + dmap*", "abbreviations": {"CH3CH(CH2)CH3": "isobutyl, C4H9", "dmap": "1-dimethylamino-2-propoxide, C5H12NO"}, "face": "NiAl(110)", "about": "Part of a network of reactions for the thermal atomic layer deposition of NiAl on itself. The slab was cut from the crystal at rev-vdW-DF2's lattice (a = 2.881 Å), and is 6.2 Å thick, with its lowest 50% of atoms held and Al and Ni outermost. In rev-vdW-DF2 it had the lowest surface energy of 8 endings of 5 low-index faces that aren't polar, each in its smallest cell, at chemical potentials midway between those of the film's equilibria with its two neighbouring solids. In rev-vdW-DF2's tests of this slab with Cl, CO and an adatom, a finer k-mesh than the energies' moved an energy of adsorption by up to 0.02 eV (1.2%), a wider cell (where the site was the same) by 0.01 eV (1.1%), and more held layers by 0.04 eV (2.9%), where the percentages are of those energies' mean size.", "method": "Plane-wave PAW DFT in our DFT code. rev-vdW-DF2 made the structures and vibrations, from starts that learned potentials proposed, and r²SCAN+rVV10, optB88-vdW and RPBE are single points on those structures. optB88-vdW is close kin to rev-vdW-DF2, so their agreement shows little, and RPBE has no dispersion, so it binds large fragments too weakly. A star marks what is adsorbed. Each fragment is alone in its cell on a clean face, where a film that grows is crowded and rough. Energies are electronic, with no zero-point energy unless they say so. The slab is Al56Ni56, with its lowest 56 atoms held, in a cell of 1.64 nm² by 25 Å, with a dipole correction. Its k-mesh is 2×2 shifted for structures and 3×3 for energies, which are extrapolated from a Gaussian smearing of 0.2 eV. Each energy had a search for lower electronic states. rev-vdW-DF2's also tested for a magnet, and the other methods have spin only where it found one. Wavenumbers are with the slab held still, so by the reduced mass the stretch of a bond to one of its atoms is too low, by up to about half where that atom is much the lighter. Reactants and products are each at their lowest found, and apart, from runs that aren't among those timed here. Atoms count as bonded within 1.22 times the sum of their covalent radii plus 0.1 Å, and hollows of different stacking aren't told apart.", "search": "The learned potential PET-MAD began 32 scans, and refined the lowest, which it also tried at 24 other places. Another learned potential climbed from 32 copies of the lowest tops. DFT tried 1 of the lowest paths, and a lower one may exist. Moves between sites and conformers are taken to be faster than the step. One calculator jumped between all these structures, which is the likely cause of any warning on its trajectory's energy.", "known_errors": ["Against 15 barriers of small molecules on Ru, Rh, Ir and NiAl, derived from measurements (three are those of functionals that match molecular beams, one of them RPBE), the mean absolute error was 0.41 eV (46% of the mean size) in rev-vdW-DF2, 0.50 (55%) in r²SCAN+rVV10, 0.35 (39%) in optB88-vdW and 0.16 (18%) in RPBE. On average rev-vdW-DF2 put the 7 from the gas 0.56 eV (77%) too low, the 5 splittings on the surface 0.29 eV (31%) too low and the 3 recombinations 0.28 eV (22%) too high. In rev-vdW-DF2, 29 differences between them of over 0.2 eV (0.87 on average) were 58% off, and 86% had the right sign. So rev-vdW-DF2 missed our pass mark (0.2 eV and 25%, with differences under 50% off and 85% right in sign). RPBE met it. Trends between faces are barely tested. No measured case had a halogen, a precursor or a large ligand, or was on Mo or a silicide.", "In all 26 whole reactions that were checked against tabulated enthalpies (of metal halides, carbonyls and RuO₄), all four methods put the way from the gaseous precursor to the film too far uphill, by a mean 1.6 to 1.9 eV a molecule (47% to 57% of the mean size). Their spread doesn't show this error, and how it's shared among the steps is unknown.", "A random 162 steps were searched again on PET-MAD alone, about three times as hard and from another seed. In rev-vdW-DF2 its top was over 0.1 eV lower (about 14% of a typical barrier) in 24, and that much higher in 11. Only 10 of the lower ones were converged saddles that lead to the products, and those were at most 0.5 eV lower.", "As a test of the program alone, VASP made r²SCAN+rVV10 single points on the same structures for 1099 steps of smaller fragments without spin. Its barriers differed from our DFT code's by a mean 0.004 eV (0.6% of their mean size), and by at most 0.03."], "outcome": "The top is a saddle that was converged on DFT's forces, with a negative curvature along its mode. DFT relaxations from its two sides gave the structures before and after it. Those could stop at 0.05 eV/Å, so either may be a shelf and no true minimum. It's the highest point of a path of several stages, not all of which DFT followed.", "top_above_the_reactants_eV": {"r²SCAN+rVV10": 1.43, "optB88-vdW": 1.41, "RPBE": 1.47}, "reaction_energy_eV": {"rev-vdW-DF2": 0.85, "r²SCAN+rVV10": 0.84, "optB88-vdW": 0.89, "RPBE": 0.8, "range": "0.09 eV, 11% of their mean size (0.05 eV without RPBE)", "signs": "agree"}, "rates": {"about": "By transition-state theory, at kT/h over the highest in free energy of the top and the two sides, with no tunnelling, diffusion or count of equivalent paths. Where two fragments meet, a constant is per site, and is to be multiplied by both coverages. The adsorbate's atoms vibrate harmonically on a rigid slab, with imaginary modes and those under 50 cm⁻¹ raised to that, which understates the entropy of what is loosely bound.", "°C": [200, 300, 400], "forward": {"rev-vdW-DF2_zero_point_change_to_the_top_eV": -0.05, "rev-vdW-DF2_prefactor_over_the_top_at_300_°C_per_s": "9.5e+12", "log10_rate_constant_per_s": {"rev-vdW-DF2": [-1.1, 1.4, 3.2], "r²SCAN+rVV10": [-1.8, 0.8, 2.7], "optB88-vdW": [-1.6, 1.0, 2.8], "RPBE": [-2.2, 0.5, 2.4], "range": [1.1, 0.9, 0.8], "range_without_RPBE": [0.7, 0.6, 0.5]}}, "backward": {"rev-vdW-DF2_zero_point_change_to_the_top_eV": -0.02, "rev-vdW-DF2_prefactor_over_the_top_at_300_°C_per_s": "1.6e+12", "log10_rate_constant_per_s": {"rev-vdW-DF2": [6.9, 7.9, 8.5], "r²SCAN+rVV10": [6.2, 7.2, 8.0], "optB88-vdW": [6.8, 7.8, 8.5], "RPBE": [5.2, 6.5, 7.3], "range": [1.7, 1.4, 1.2], "range_without_RPBE": [0.7, 0.7, 0.5]}}}, "in_rev-vdW-DF2": {"apart": {"Al(CH3CH(CH2)CH3)(dmap)*": "Al to 1 Al and 1 Ni; O to 1 Al", "Al(CH3CH(CH2)CH3)*": "Al to 2 Al and 2 Ni", "dmap*": "O to 2 Al and 1 Ni; N to 1 Al"}, "along_the_path": {"before": {"eV_against_the_top_on_the_structures_mesh": -0.26, "parting_Al1–O21_Å": 1.89, "bonded": "Al to 2 Al and 2 Ni; O to 1 Al; N to 1 Al"}, "top": {"eV_against_the_top_on_the_structures_mesh": 0.0, "parting_Al1–O21_Å": 2.6, "bonded": "Al to 2 Al and 2 Ni; O to 1 Al and 1 Ni; N to 1 Al"}, "after": {"eV_against_the_top_on_the_structures_mesh": -0.03, "parting_Al1–O21_Å": 3.13, "bonded": "Al to 2 Al and 2 Ni; O to 1 Al and 1 Ni; N to 1 Al"}}, "at_the_top": {"bonds_to_the_slab_Å": {"Al1–Ni(s)": [2.3, 2.46], "Al1–Al(s)": [2.73, 2.94], "O21–Al(s)": [1.89], "O21–Ni(s)": [2.21], "N25–Al(s)": [2.29]}, "own_bonds_Å": {"Al1–C2": 1.98, "C2–C5": 1.54, "C5–C7": 1.53, "C5–C11": 1.53, "C15–C19": 1.52, "C19–O21": 1.45, "C19–C22": 1.53, "C22–N25": 1.49, "N25–C26": 1.48, "N25–C30": 1.48}, "bader_charge_e": -0.09, "bader_charges_e": {"Al1": 1.53, "C2": -0.68, "C5": 0.08, "C7": 0.01, "C11": 0.03, "C15": 0.02, "C19": 0.45, "O21": -1.28, "C22": 0.29, "N25": -1.07, "C26": 0.27, "C30": 0.28}, "work_function_eV": {"clean": 4.87, "with_it": 3.84}, "d_band_centre_of_the_bonded_atoms_when_clean_eV": -1.54, "largest_move_of_a_slab_atom_Å": 0.26, "wavenumbers_cm-1": "27 41 48 54 67 73 87 93 115 132 152 159 191 196 216 225 235 250 267 273 283 325 339 353 370 417 423 449 456 518 541 623 653 799 821 824 888 897 905 930 937 980 995 999 1025 1039 1073 1077 1110 1137 1138 1152 1164 1181 1215 1258 1283 1303 1307 1312 1347 1353 1361 1365 1383 1383 1407 1417 1425 1425 1428 1431 1436 1440 1441 1447 1450 1452 2774 2860 2896 2896 2900 2905 2912 2926 2935 2954 2970 2976 2983 2987 2993 2995 3002 3006 3011 3016 3029", "structure_Å": "Al1 0.00 0.00 1.76; C2 -0.48 -0.09 3.69; H3 0.17 0.52 4.34; H4 -0.32 -1.15 3.98; C5 -1.95 0.32 3.92; H6 -2.57 -0.14 3.12; C7 -2.11 1.83 3.84; H8 -3.17 2.13 3.95; H9 -1.77 2.24 2.87; H10 -1.54 2.33 4.64; C11 -2.47 -0.22 5.26; H12 -1.88 0.20 6.09; H13 -2.39 -1.32 5.30; H14 -3.52 0.06 5.41; C15 2.14 3.21 3.64; H16 1.24 2.85 4.17; H17 1.90 4.17 3.17; H18 2.94 3.37 4.38; C19 2.58 2.21 2.58; H20 3.49 2.59 2.06; O21 1.52 2.11 1.59; C22 2.90 0.84 3.18; H23 2.01 0.20 3.13; H24 3.15 0.95 4.25; N25 4.02 0.09 2.54; C26 5.30 0.69 2.97; H27 5.36 1.74 2.65; H28 6.14 0.14 2.51; H29 5.39 0.64 4.07; C30 3.98 -1.30 3.06; H31 3.06 -1.80 2.74; H32 4.03 -1.29 4.16; H33 4.83 -1.86 2.65; Al(s) -0.98 1.68 -0.15; Al(s) 1.54 -1.78 -0.01; Ni(s) 1.50 0.66 -0.07; Ni(s) -0.88 -0.87 -0.18; Al(s) 1.47 3.29 0.12; Al(s) 3.92 -0.05 0.25"}}, "notes": ["Whatever has over nine atoms other than H is in a wider cell than the rest. Each energy is taken against its own cell's clean slab."], "doubts": ["Some of these results are doubtful; see the notes after them."], "notes_on_the_results": {"doubts": ["On a rigid slab the saddle has no imaginary mode, so its lowest one is left out of the rates."]}, "run_times": ["a search for a fragment's poses with the learned potential PET-MAD (145 atoms): 1,251 s on 16 vCPUs (Intel Xeon).", "a search for a step's saddles with the learned potential PET-MAD (145 atoms): 3,526 s on 16 vCPUs (AMD EPYC).", "rev-vdW-DF2 search for a saddle and its ends in our DFT code, with the learned potential PET-MAD choosing the steps (145 atoms): 1,761 s on 16 vCPUs (Intel Xeon).", "rev-vdW-DF2 relaxation of a slab in our DFT code (112 atoms): 39 s on 16 vCPUs (AMD EPYC).", "rev-vdW-DF2 single point on a slab in our DFT code, with a search for lower electronic states, 3 runs (112 to 145 atoms): 30 to 444 s each on 16 vCPUs (AMD EPYC).", "r²SCAN+rVV10 single point on a slab in our DFT code, with a search for lower electronic states, 2 runs (112 to 145 atoms): 181 to 361 s each on 16 vCPUs (AMD EPYC, Intel Xeon).", "optB88-vdW single point on a slab in our DFT code, with a search for lower electronic states, 2 runs (112 to 145 atoms): 49 to 200 s each on 16 vCPUs (AMD EPYC, Intel Xeon).", "RPBE single point on a slab in our DFT code, with a search for lower electronic states, 2 runs (112 to 145 atoms): 39 to 109 s each on 16 vCPUs (AMD EPYC).", "searches for saddles and their ends with a learned potential, and not DFT (145 atoms): 11 s on one shared H100.", "rev-vdW-DF2 force constants of an adsorbate by finite differences in our DFT code, 6 runs (145 atoms): 774 to 2,489 s each on 16 vCPUs (AMD EPYC, Intel Xeon)."]}